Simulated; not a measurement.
{"formula": "ZrMo2O8", "space_group": "Pmn2_1", "property": "Seebeck coefficient against doping and temperature", "of": {"carriers": "holes"}, "method": {"name": "Boltzmann equation at a constant relaxation time, on HSE06's bands with spin–orbit coupling, as our own script fitted them to its levels and r²SCAN's", "program": "The DFT code and BoltzTraP2 26.3.1", "known_error": "In our only tests with gaps over 1 eV in r²SCAN, on three oxides and TiCoSb, whose gaps reach 2.2 eV, it fell short of all 14 measured coefficients, typically by a third. Our checks add no k-points between the lines that a note describes, so a value can occasionally be off by several times what they show, above all where many bands cross near an edge, as in a supercell."}, "notes": ["Each mass is that of one parabolic band with as many holes and the same conductivity or Seebeck coefficient.", "The values without an axis are for grains of all orientations side by side.", "While one sign of carrier conducts, the coefficient depends on how the relaxation time changes with energy, and not on its length. The second set of values has scattering in proportion to the density of states, which in doped crystals missed measurements by more, nearly always falling short, and sometimes had the wrong sign.", "Doping only moves the Fermi level in the static crystal's bands, which is crude at 10²¹ per cm³. Phonon drag and polarons are left out, and whether the crystal can be so doped or so heated isn't calculated.", "The remaining notes are on the crystal's structure and ground state.", "A real form can lie above another if it is made at high pressure or temperature. DFT can also misrank two forms, as r²SCAN puts rutile above anatase, and hcp Co above bcc.", "In a wide-gap oxide of Ti, V, Nb, Ta, Mo or W, the gap in r²SCAN is typically 0 to 15% below the measured edge of absorption, by our tests."], "caution": "Some of these results are doubtful; see the notes after them.", "structure": {"cell": {"a": 5.908, "b": 7.342, "c": 9.194}, "sites": [["Zr", "2a", 0, 0.2389, 0], ["Mo", "2a", 0, 0.078, 0.4012], ["Mo", "2a", 0, 0.5459, 0.676], ["O", "2a", 0, 0.1268, 0.2119], ["O", "2a", 0, 0.2756, 0.4991], ["O", "2a", 0, 0.3494, 0.7951], ["O", "2a", 0, 0.7238, 0.7929], ["O", "4b", 0.2433, 0.9453, 0.447], ["O", "4b", 0.2455, 0.4196, 0.0725]], "relaxed_in": "r²SCAN", "starting_structure": "a calculated one from the Materials Project"}, "values": {"net_doping_per_cm3": [1e+18, 1e+19, 1e+20, 1e+21], "seebeck_coefficient_microvolt_per_K": {"300 K": [705, 507, 311, 132], "600 K": [781, 583, 385, 190], "900 K": [820, 622, 424, 226]}, "seebeck_coefficient_with_scattering_by_density_of_states_microvolt_per_K": {"300 K": [638, 440, 246, 69], "600 K": [728, 530, 332, 141], "900 K": [779, 580, 382, 188]}, "seebeck_coefficient_by_axis_microvolt_per_K": {"a": {"300 K": [707, 509, 313, 133], "600 K": [794, 595, 398, 206], "900 K": [843, 645, 447, 252]}, "b": {"300 K": [694, 496, 300, 120], "600 K": [774, 575, 378, 184], "900 K": [820, 621, 423, 228]}, "c": {"300 K": [710, 511, 316, 137], "600 K": [780, 581, 383, 186], "900 K": [812, 613, 415, 216]}}, "conductivity_over_relaxation_time_1e18_per_ohm_m_s": {"300 K": [0.0078, 0.078, 0.77, 6.6], "600 K": [0.005, 0.05, 0.49, 4.4], "900 K": [0.0035, 0.035, 0.34, 3.2]}, "conductivity_over_relaxation_time_by_axis_1e18_per_ohm_m_s": {"a": {"300 K": [0.0044, 0.044, 0.43, 3.7], "600 K": [0.0029, 0.029, 0.29, 2.6], "900 K": [0.0022, 0.022, 0.22, 2.1]}, "b": {"300 K": [0.0061, 0.061, 0.59, 4.7], "600 K": [0.0035, 0.035, 0.35, 3.0], "900 K": [0.0024, 0.024, 0.24, 2.2]}, "c": {"300 K": [0.013, 0.13, 1.3, 11], "600 K": [0.0084, 0.084, 0.83, 7.5], "900 K": [0.0058, 0.058, 0.57, 5.2]}}, "fermi_level_below_the_valence_band_top_eV": {"300 K": [-0.15, -0.09, -0.02, 0.05], "600 K": [-0.36, -0.24, -0.12, 0.01], "900 K": [-0.6, -0.42, -0.24, -0.06]}, "conductivity_mass_in_electron_masses": {"300 K": [3.6, 3.6, 3.7, 4.3], "600 K": [5.7, 5.7, 5.7, 6.5], "900 K": [8.1, 8.1, 8.2, 8.9]}, "seebeck_mass_in_electron_masses": {"300 K": [5.2, 5.2, 5.2, 5.1], "600 K": [4.6, 4.6, 4.6, 4.4], "900 K": [4.2, 4.2, 4.2, 4.0]}, "highest_power_factor_over_relaxation_time_1e10_W_per_m_K2_s": {"300 K": 12, "600 K": 16, "900 K": 16}, "doping_at_that_power_factor_per_cm3": {"300 K": 6e+20, "600 K": 1e+21, "900 K": 1e+21}, "seebeck_coefficient_at_that_power_factor_microvolt_per_K": {"300 K": 165, "600 K": 190, "900 K": 226}, "gap_of_these_bands_eV": 4.63}, "ground_state": {"method": "r²SCAN", "program": "dft", "energy_above_hull_meV_per_atom": 8, "magnetic_order": "none"}, "notes_on_the_results": {"notes": ["The bands are r²SCAN's, corrected by a fit to HSE06's own levels at 36 k-points. Near the edges the fit misses a point that is left out of it by about 3 meV, on average.", "The bands have a gap of 4.63 eV.", "Within 0.3 eV of their top, the valence bands have maxima at the zone-boundary point k = (0.5, 0, 0.5) (one valley, shared by 2 bands), at the zone-boundary point k = (0, 0.5, 0.5) (one valley, shared by 2 bands, 0.09 eV lower), at a point near k = (0, 0.21, 0) (2 valleys, with one spin, 0.18 eV lower), at a point near k = (0, 0.27, 0.4) (one valley, 0.20 eV lower) and further off at other points. Here k is in the reciprocal axes of the conventional cell. Valleys with a barrier of under 15 meV between them count as one. Where the coupling parts the spins, a valley that is named for a point may lie beside it. Where two bands cross, the interpolation can make the crossing look like a valley.", "The sums count the calculated bands' states within 1.2 eV of the band edges, with BoltzTraP2's limit on the Fermi function's argument (fd._FD_XMAX) set to 60. For the second set, our script finds the mean squared velocity at each energy in bins of 0.005 meV, on up to eight randomly shifted k-meshes.", "BoltzTraP2 interpolated the bands from 319 k-points that symmetry leaves distinct, and misses further points near the edges by about 1 meV. The crystal's lattice planes lie up to 9.2 Å apart, so each k-point near a band edge was put on a line of 12 across the zone, at right angles to those planes. As a check, the sums were repeated with lines of half as many, and with a Fourier series that is smoother from one line to the next, each time with other random shifts. That changes the given tables of Seebeck coefficients and conductivities by 2% or less, with a coefficient's size taken as at least 86 μV/K and at most 500.", "The highest power factor is sought among the dopings of 10¹⁷ to 10²¹ per cm³ that give the coefficient the carriers' own sign, and leave the Fermi level within 0.5 eV of the gap. At 600 and 900 K it is still rising at one of those limits.", "The remaining notes are on the crystal's structure and ground state.", "The crystal lies 8 meV per atom above another structure of this formula, a measured one (COD 1540280) in space group C2/c."]}, "run_times": {"this_property": ["r²SCAN+SOC single point with band energies, 8 runs (22 atoms, 24 k-points): from 32 s (bands at 6 k-points) to 3.2 min (bands at 75 k-points) on 16 vCPUs, summing to 12 min.", "Gaussian-process model of a hybrid's correction to the bands, 3 runs: 1 to 3 s each on 4 vCPUs (Intel Xeon), summing to 6 s.", "HSE06+SOC single point with band energies, 3 runs (22 atoms, 12 k-points, light settings): from 3.8 min (bands at 9 k-points) to 4.6 min (bands at 12 k-points) on 32 vCPUs (AMD EPYC), summing to 12 min.", "BoltzTraP2, band interpolation and Boltzmann transport, 3 runs (22 atoms, 48 bands): from 35 s to 48 s (both of those: 319 irreducible k-points) on 4 vCPUs (AMD EPYC), summing to 2.1 min.", "BoltzTraP2, band interpolation and search for valleys (22 atoms, 48 bands, 100 irreducible k-points): 4 s on 4 vCPUs (AMD EPYC).", "Together these used 9.9 vCPU-hours."]}}